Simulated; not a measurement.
{"material": "BaZr₀.₅Sn₀.₅O₃/BiYO₃ on BaZr₀.₇₅Hf₀.₂₅O₃(001)", "family": "junctions of perovskite oxides", "design": {"substrate": "BaZr0.75Hf0.25O3", "face": "001", "first": "BaZr0.5Sn0.5O3", "second": "BiYO3"}, "junction": "BaZr₀.₅Sn₀.₅O₃/BiYO₃ on BaZr₀.₇₅Hf₀.₂₅O₃(001)", "structure": "perovskite", "substrate": "BaZr₀.₇₅Hf₀.₂₅O₃", "face": "(001)", "method": {"program": "dft", "version": "0.2.0 for most permittivities and relaxations of superlattices", "settings": "PAW at 520 eV. Each layer is relaxed in r²SCAN as a strained bulk crystal. Its band edges are those of a dielectric-dependent hybrid, which is PBE0 with its share of exact exchange set once to the inverse of the layer's electronic permittivity in r²SCAN. r²SCAN adds the shifts from a finer k-mesh and from spin–orbit coupling. The potentials at the atoms of an r²SCAN superlattice line up the two layers, whose middles are held while the interfaces relax, and the barriers are the mean of its two interfaces'."}, "check_against_measurements": {"summary": "The barrier for holes was compared with five measured junctions (Schafranek et al., 2011; Treske et al., 2015; Baniecki et al., 2017; Kim et al., 2019; Hoffmann et al., 2026), which are too few for a verdict. Two of the five are photoemission values that their authors think 0.3 and 0.4 eV too small, and two more junctions were left out since laboratories disagree. Its mean error was 0.58 eV in a value, more than the measured values' mean size of 0.34 eV, and 0.43 eV in a change between two junctions, which beats predicting no change (0.73 eV) only through one of the five. Two barriers calculated as 1.1 eV were measured as 0.16 and 0.30 eV, and one calculated as −0.54 eV as 0.15 eV. HSE06, which hadn't been chosen beforehand, did better on the same five, with 0.37 eV in a value and 0.16 eV in a change. The barrier for electrons did worse than predicting no change, with a mean error of 1.2 eV on six junctions, whose values were derived from valence offsets and gaps, or from tunnelling fits that their authors call underestimates (Kim et al., 2017 and 2019; Cho et al., 2021). Alloys and the gaps are unchecked.", "properties": {"barrier for holes": {"bar": "missed, with too few cases, an error in a change of 0.43 eV, against a bar of 0.35 and 0.73 for predicting no change, and an error in a value of 0.58 eV, against a bar of 0.17", "least_change_taken_as_resolved": "0.75 eV"}}, "failed": {"barrier for electrons": "an error in a change of 0.83 eV, against a bar of 0.13 and 0.27 for predicting no change"}}, "warnings": "An alloy is one small ordered cell, the interfaces are undoped, and the atoms don't vibrate. Whether a layer could be grown, or would relax its strain, separate or take another structure, is untested. Each bulk layer keeps a centre of inversion, so a ferroelectric is calculated unpolarised. The superlattice's free planes can polarise. In five junctions with a titanate, barring their moves in the plane changed the r²SCAN line-up by up to 0.05 eV. Relaxed in the DFT code's r²SCAN, eleven alloys' lattice constants lay from 0.1% below to 0.8% above the interpolated ones, so an alloy's strains can be out by that much. Two B cations in equal amounts are in rock-salt order, whose gap may be far from a random alloy's. The layers share an AO plane at one interface and a BO₂ plane at the other, and the barriers are the mean of the two. Those planes leave no charge even where the cations' valences differ, so any electron gas is left out.", "definitions": "The barrier for electrons is the second layer's conduction edge less the first's, and that for holes is the first's valence edge less the second's. Of the four methods, the last is the result, and the only one that the check against measurements speaks of. The substrate only sets the lattice in the plane. Strain is positive under tension, against a lattice that in an alloy is interpolated linearly between calculated ones.", "barriers_from_the_first_layer_into_the_second_eV": {"r²SCAN": {"electrons": -0.658, "holes": -0.801}, "HSE06": {"electrons": -0.783, "holes": -1.147}, "dielectric-dependent hybrid": {"electrons": -0.899, "holes": -1.321}, "that hybrid with spin–orbit coupling": {"electrons": -1.38, "holes": -1.289}}, "calculated_alignment": "straddling (type I)", "layers": [{"material": "BaZr₀.₅Sn₀.₅O₃", "is_an_ordered_model_of_an_alloy": true, "strains_along_the_cell_vectors_in_the_plane_percent": [0.71, 0.71], "principal_strains_in_the_plane_percent": [0.71, 0.71], "strain_along_the_growth_percent": -0.53, "mean_bonds_A": {"Zr–O": 2.102, "Sn–O": 2.079}, "mean_B_O_B_angles_degrees": {"in the plane": 179.7, "across the plane": 179.6}, "electronic_permittivity_r2scan": 4.28, "share_of_exact_exchange": 0.234, "orbitals_of_the_edges_r2scan": {"valence": {"O 2p": 1.0}, "conduction": {"O 2s": 0.168, "O 2p": 0.122, "Zr 5s": 0.01, "Zr 4d": 0.286, "Sn 5s": 0.408, "Ba 5p": 0.005}}, "gap_eV": {"r²SCAN": 4.647, "HSE06": 5.705, "dielectric-dependent hybrid": 6.299, "that hybrid with spin–orbit coupling": 6.298}, "structure_before_relaxing_A": {"symbols": ["O", "O", "O", "O", "O", "O", "O", "O", "O", "O", "O", "O", "Zr", "Sn", "Sn", "Zr", "Ba", "Ba", "Ba", "Ba"], "cell": [[5.937, 0.0, 0.0], [0.0, 5.937, 0.0], [0.0, 0.0, 8.300567]], "positions": [[1.335825, 1.632675, -0.207534], [4.304325, 1.335825, 0.207534], [1.632675, 4.601175, -0.207534], [4.601175, 4.304325, 0.207534], [0.296822, 0.0, 2.075142], [2.671678, 2.9685, 2.075142], [1.335825, 1.632675, 4.357817], [4.304325, 1.335825, 3.94275], [1.632675, 4.601175, 4.357817], [4.601175, 4.304325, 3.94275], [-0.296822, 0.0, 6.225425], [3.265322, 2.9685, 6.225425], [0.0, 0.0, 0.0], [2.9685, 2.9685, 0.0], [0.0, 0.0, 4.150284], [2.9685, 2.9685, 4.150284], [2.9685, 0.0, 2.075142], [0.0, 2.9685, 2.075142], [2.9685, 0.0, 6.225425], [0.0, 2.9685, 6.225425]]}, "structure_after_relaxing_A": {"symbols": ["O", "O", "O", "O", "O", "O", "O", "O", "O", "O", "O", "O", "Zr", "Sn", "Sn", "Zr", "Ba", "Ba", "Ba", "Ba"], "cell": [[5.937, 0.0, 0.0], [0.0, 5.937, 0.0], [-0.000522, 0.0, 8.292144]], "positions": [[1.490644, 1.492176, 8.287165], [4.444873, 1.491226, 0.004809], [1.491605, 4.445774, 8.287335], [4.445834, 4.444824, 0.004979], [0.0069, 0.000174, 2.085827], [2.961339, 2.968674, 2.060245], [1.476112, 1.477274, 4.150881], [4.459405, 1.476324, 4.141093], [1.477073, 4.460676, 4.151051], [4.460366, 4.459726, 4.141263], [5.929578, -0.000174, 6.206317], [2.975139, 2.968326, 6.231899], [0.0, 0.0, 0.0], [2.9685, 2.9685, 0.0], [-0.000261, 0.0, 4.146072], [2.968239, 2.9685, 4.146072], [2.968139, -0.000286, 2.072965], [0.0001, 2.968214, 2.073107], [2.968339, 0.000286, 6.219179], [-0.000622, 2.968786, 6.219037]]}}, {"material": "BiYO₃", "is_an_ordered_model_of_an_alloy": false, "strains_along_the_cell_vectors_in_the_plane_percent": [-0.57, -0.57], "principal_strains_in_the_plane_percent": [-0.57, -0.57], "strain_along_the_growth_percent": 0.01, "mean_bonds_A": {"Y–O": 2.279}, "mean_B_O_B_angles_degrees": {"in the plane": 135.5, "across the plane": 132.9}, "electronic_permittivity_r2scan": 5.23, "share_of_exact_exchange": 0.191, "orbitals_of_the_edges_r2scan": {"valence": {"O 2p": 0.781, "Bi 6s": 0.193, "Bi 6p": 0.021}, "conduction": {"O 2s": 0.142, "O 2p": 0.145, "Y 4s": 0.007, "Y 5s": 0.037, "Y 4d": 0.148, "Bi 6p": 0.52}}, "gap_eV": {"r²SCAN": 3.189, "HSE06": 3.775, "dielectric-dependent hybrid": 4.079, "that hybrid with spin–orbit coupling": 3.63}, "structure_before_relaxing_A": {"symbols": ["O", "O", "O", "O", "O", "O", "O", "O", "O", "O", "O", "O", "Y", "Y", "Y", "Y", "Bi", "Bi", "Bi", "Bi"], "cell": [[5.937, 0.0, 0.0], [0.0, 5.937, 0.0], [0.0, 0.0, 8.472981]], "positions": [[1.335825, 1.632675, -0.211831], [4.304325, 1.335825, 0.211831], [1.632675, 4.601175, -0.211831], [4.601175, 4.304325, 0.211831], [0.296841, 0.0, 2.118245], [2.671659, 2.9685, 2.118245], [1.335825, 1.632675, 4.448322], [4.304325, 1.335825, 4.024659], [1.632675, 4.601175, 4.448322], [4.601175, 4.304325, 4.024659], [-0.296841, 0.0, 6.354736], [3.265341, 2.9685, 6.354736], [0.0, 0.0, 0.0], [2.9685, 2.9685, 0.0], [0.0, 0.0, 4.236491], [2.9685, 2.9685, 4.236491], [2.9685, 0.0, 2.118245], [0.0, 2.9685, 2.118245], [2.9685, 0.0, 6.354736], [0.0, 2.9685, 6.354736]]}, "structure_after_relaxing_A": {"symbols": ["O", "O", "O", "O", "O", "O", "O", "O", "O", "O", "O", "O", "Y", "Y", "Y", "Y", "Bi", "Bi", "Bi", "Bi"], "cell": [[5.937, 0.0, 0.0], [0.0, 5.937, 0.0], [0.0, 0.0, 8.445031]], "positions": [[1.015844, 1.912182, 7.866587], [3.984344, 1.056318, 0.578444], [1.952656, 4.880682, 7.866587], [4.921156, 4.024818, 0.578444], [0.879339, 0.269452, 2.111258], [2.089161, 3.237952, 2.111258], [1.015844, 1.912182, 4.800959], [3.984344, 1.056318, 3.644072], [1.952656, 4.880682, 4.800959], [4.921156, 4.024818, 3.644072], [5.057661, -0.269452, 6.333773], [3.847839, 2.699048, 6.333773], [0.0, -0.0, 0.0], [2.9685, 2.9685, 0.0], [-0.0, -0.0, 4.222516], [2.9685, 2.9685, 4.222516], [3.024996, -0.192049, 2.111258], [-0.056496, 2.776451, 2.111258], [2.912004, 0.192049, 6.333773], [0.056496, 3.160549, 6.333773]]}}], "superlattice": {"thicknesses_A": {"BaZr₀.₅Sn₀.₅O₃": 22.8, "BiYO₃": 27.4}, "atoms_held": [1, 3, 6, 8, 11, 14, 17, 20, 23, 26, 29, 31, 34, 36, 39, 42, 45, 48, 51, 53, 56, 59, 63, 66, 70, 73, 76, 79, 82, 85, 89, 92, 95, 98, 102, 105, 108, 111, 115, 118], "structure_before_relaxing_A": {"symbols": ["O", "O", "O", "O", "O", "O", "O", "O", "O", "O", "O", "O", "O", "O", "O", "O", "O", "O", "O", "O", "O", "O", "O", "O", "O", "O", "O", "O", "O", "O", "O", "O", "O", "Zr", "Zr", "Zr", "Sn", "Sn", "Sn", "Sn", "Sn", "Zr", "Zr", "Zr", "Ba", "Ba", "Ba", "Ba", "Ba", "Ba", "Ba", "Ba", "Ba", "Ba", "Ba", "O", "O", "O", "O", "O", "O", "O", "O", "O", "O", "O", "O", "O", "O", "O", "O", "O", "O", "O", "O", "O", "O", "O", "O", "O", "O", "O", "O", "O", "O", "O", "O", "O", "O", "O", "O", "O", "O", "O", "Y", "Y", "Y", "Y", "Y", "Y", "Y", "Y", "Y", "Y", "Y", "Y", "Y", "Bi", "Bi", "Bi", "Bi", "Bi", "Bi", "Bi", "Bi", "Bi", "Bi", "Bi", "Bi", "Bi"], "cell": [[5.937, 0.0, 0.0], [0.0, 5.937, 0.0], [-0.001436, 0.0, 50.249747]], "positions": [[1.48973, 1.492176, 50.244768], [1.490644, 1.492176, 8.287165], [1.490122, 1.492176, 16.579309], [4.444351, 1.491226, 8.296953], [4.443829, 1.491226, 16.589097], [1.490691, 4.445774, 50.244938], [1.491605, 4.445774, 8.287335], [1.491083, 4.445774, 16.579479], [4.445312, 4.444824, 8.297123], [4.44479, 4.444824, 16.589267], [0.0069, 0.000174, 2.085827], [0.006378, 0.000174, 10.377971], [0.005856, 0.000174, 18.670115], [2.961339, 2.968674, 2.060245], [2.960817, 2.968674, 10.352389], [2.960295, 2.968674, 18.644533], [1.476112, 1.477274, 4.150881], [1.47559, 1.477274, 12.443025], [1.475068, 1.477274, 20.735169], [4.459405, 1.476324, 4.141093], [4.458883, 1.476324, 12.433237], [4.458361, 1.476324, 20.725381], [1.477073, 4.460676, 4.151051], [1.476551, 4.460676, 12.443195], [1.476029, 4.460676, 20.735339], [4.460366, 4.459726, 4.141263], [4.459844, 4.459726, 12.433407], [4.459322, 4.459726, 20.725551], [5.929578, 5.936826, 6.206317], [5.929056, 5.936826, 14.498461], [2.975139, 2.968326, 6.231899], [2.974617, 2.968326, 14.524043], [2.974095, 2.968326, 22.816187], [0.0, 0.0, -0.0], [5.936478, 0.0, 8.292144], [5.935956, 0.0, 16.584288], [2.967978, 2.9685, 8.292144], [2.967456, 2.9685, 16.584288], [5.936739, 0.0, 4.146072], [5.936217, 0.0, 12.438216], [5.935695, 0.0, 20.73036], [2.968239, 2.9685, 4.146072], [2.967717, 2.9685, 12.438216], [2.967195, 2.9685, 20.73036], [2.968139, 5.936714, 2.072965], [2.967617, 5.936714, 10.365109], [2.967095, 5.936714, 18.657253], [0.0001, 2.968214, 2.073107], [5.936578, 2.968214, 10.365251], [5.936056, 2.968214, 18.657395], [2.968339, 0.000286, 6.219179], [2.967817, 0.000286, 14.511323], [5.936378, 2.968786, 6.219037], [5.935856, 2.968786, 14.511181], [5.935334, 2.968786, 22.803325], [1.014409, 1.912182, 24.33621], [1.014409, 1.912182, 32.781241], [1.014409, 1.912182, 41.226272], [3.982908, 1.056318, 25.493098], [3.982908, 1.056318, 33.938129], [3.982908, 1.056318, 42.38316], [3.984344, 1.056318, 0.578444], [1.951221, 4.880682, 24.33621], [1.951221, 4.880682, 32.781241], [1.951221, 4.880682, 41.226272], [4.91972, 4.024818, 25.493098], [4.91972, 4.024818, 33.938129], [4.91972, 4.024818, 42.38316], [4.921156, 4.024818, 0.578444], [0.877904, 0.269452, 27.025912], [0.877904, 0.269452, 35.470943], [0.877904, 0.269452, 43.915974], [2.087726, 3.237952, 27.025912], [2.087726, 3.237952, 35.470943], [2.087726, 3.237952, 43.915974], [1.014408, 1.912182, 29.715613], [1.014408, 1.912182, 38.160644], [1.014409, 1.912182, 46.605675], [3.982908, 1.056318, 28.558726], [3.982908, 1.056318, 37.003757], [3.982908, 1.056318, 45.448788], [1.951221, 4.880682, 29.715613], [1.951221, 4.880682, 38.160644], [1.951221, 4.880682, 46.605675], [4.91972, 4.024818, 28.558726], [4.91972, 4.024818, 37.003757], [4.91972, 4.024818, 45.448788], [5.056226, 5.667548, 22.803396], [5.056226, 5.667548, 31.248427], [5.056226, 5.667548, 39.693458], [5.056226, 5.667548, 48.138489], [3.846403, 2.699048, 31.248427], [3.846403, 2.699048, 39.693458], [3.846403, 2.699048, 48.138489], [5.935565, 0.0, 24.914654], [5.935565, 0.0, 33.359685], [5.935565, 0.0, 41.804716], [2.967064, 2.9685, 24.914654], [2.967064, 2.9685, 33.359685], [2.967064, 2.9685, 41.804716], [2.9685, 2.9685, -0.0], [5.935565, 0.0, 29.13717], [5.935565, 0.0, 37.582201], [5.935565, 0.0, 46.027232], [2.967064, 2.9685, 29.13717], [2.967064, 2.9685, 37.582201], [2.967064, 2.9685, 46.027232], [3.02356, 5.744951, 27.025912], [3.02356, 5.744951, 35.470943], [3.02356, 5.744951, 43.915974], [5.879069, 2.776451, 27.025912], [5.879069, 2.776451, 35.470943], [5.879069, 2.776451, 43.915974], [2.910568, 0.192049, 22.803396], [2.910568, 0.192049, 31.248427], [2.910568, 0.192049, 39.693458], [2.910568, 0.192049, 48.138489], [0.055061, 3.160549, 31.248427], [0.055061, 3.160549, 39.693458], [0.055061, 3.160549, 48.138489]]}, "structure_after_relaxing_A": {"symbols": ["O", "O", "O", "O", "O", "O", "O", "O", "O", "O", "O", "O", "O", "O", "O", "O", "O", "O", "O", "O", "O", "O", "O", "O", "O", "O", "O", "O", "O", "O", "O", "O", "O", "Zr", "Zr", "Zr", "Sn", "Sn", "Sn", "Sn", "Sn", "Zr", "Zr", "Zr", "Ba", "Ba", "Ba", "Ba", "Ba", "Ba", "Ba", "Ba", "Ba", "Ba", "Ba", "O", "O", "O", "O", "O", "O", "O", "O", "O", "O", "O", "O", "O", "O", "O", "O", "O", "O", "O", "O", "O", "O", "O", "O", "O", "O", "O", "O", "O", "O", "O", "O", "O", "O", "O", "O", "O", "O", "O", "Y", "Y", "Y", "Y", "Y", "Y", "Y", "Y", "Y", "Y", "Y", "Y", "Y", "Bi", "Bi", "Bi", "Bi", "Bi", "Bi", "Bi", "Bi", "Bi", "Bi", "Bi", "Bi", "Bi"], "cell": [[5.937, 0.0, 0.0], [0.0, 5.937, 0.0], [-0.001436, 0.0, 50.249747]], "positions": [[1.025078, 1.806991, 49.7583], [1.490644, 1.492176, 8.287165], [1.483412, 1.488058, 16.554234], [4.444351, 1.491226, 8.296953], [4.436848, 1.490664, 16.609757], [1.807841, 4.917596, 49.75907], [1.491605, 4.445774, 8.287335], [1.480878, 4.439512, 16.537617], [4.445312, 4.444824, 8.297123], [4.43333, 4.443245, 16.598667], [0.192611, 0.010709, 2.033973], [0.006378, 0.000174, 10.377971], [0.071934, -0.036117, 18.65626], [2.769815, 3.002943, 2.095804], [2.960817, 2.968674, 10.352389], [2.875627, 2.974985, 18.630306], [1.500137, 1.428571, 4.2221], [1.47559, 1.477274, 12.443025], [1.419714, 1.498377, 20.773894], [4.473763, 1.465971, 4.077364], [4.458883, 1.476324, 12.433237], [4.442367, 1.471892, 20.556759], [1.443887, 4.421206, 4.236508], [1.476551, 4.460676, 12.443195], [1.442443, 4.446973, 20.812615], [4.451285, 4.45891, 4.082305], [4.459844, 4.459726, 12.433407], [4.450582, 4.433871, 20.63658], [5.88031, 5.934713, 6.203716], [5.929056, 5.936826, 14.498461], [3.009846, 2.962244, 6.241487], [2.974617, 2.968326, 14.524043], [3.184829, 2.63963, 22.779967], [-0.120346, 0.013161, -0.073271], [5.936478, 0.0, 8.292144], [5.937069, -0.005941, 16.579482], [2.967978, 2.9685, 8.292144], [2.955325, 2.967536, 16.575556], [5.945028, -0.020299, 4.137684], [5.936217, 0.0, 12.438216], [5.919963, 0.007163, 20.707681], [2.947309, 2.949582, 4.147556], [2.967717, 2.9685, 12.438216], [2.964505, 2.99075, 20.693814], [2.947346, 5.890042, 2.164424], [2.967617, 5.936714, 10.365109], [2.953806, 5.945048, 18.667335], [-0.004442, 2.91462, 2.15283], [5.936578, 2.968214, 10.365251], [5.924255, 2.963539, 18.629914], [2.972457, -0.010688, 6.239841], [2.967817, 0.000286, 14.511323], [5.930049, 2.959837, 6.238475], [5.935856, 2.968786, 14.511181], [5.975137, 3.048297, 22.695901], [0.991545, 2.03606, 24.86389], [1.014409, 1.912182, 32.781241], [1.018597, 1.909937, 41.215726], [3.990143, 1.009008, 24.991752], [3.982908, 1.056318, 33.938129], [3.987271, 1.059251, 42.371811], [4.144949, 1.099501, 0.191859], [2.033991, 4.959087, 24.369136], [1.951221, 4.880682, 32.781241], [1.947609, 4.876636, 41.213112], [4.93735, 4.07031, 25.448918], [4.91972, 4.024818, 33.938129], [4.918648, 4.030486, 42.374401], [4.902953, 4.133118, 0.133188], [0.94385, 0.237513, 27.108362], [0.877904, 0.269452, 35.470943], [0.909206, 0.280304, 43.904383], [2.13341, 3.421631, 27.097622], [2.087726, 3.237952, 35.470943], [2.07274, 3.246639, 43.893417], [1.024478, 1.937476, 29.734424], [1.014408, 1.912182, 38.160644], [1.099472, 1.871388, 46.681125], [4.009208, 1.109134, 28.472429], [3.982908, 1.056318, 37.003757], [4.013813, 1.066822, 45.428325], [1.963036, 4.898888, 29.732946], [1.951221, 4.880682, 38.160644], [1.968538, 4.881146, 46.640543], [4.814419, 4.144722, 28.45714], [4.91972, 4.024818, 37.003757], [4.952585, 4.031154, 45.444311], [5.520853, 5.97189, 22.768748], [5.04874, 5.683656, 31.253209], [5.056226, 5.667548, 39.693458], [5.156304, 5.717998, 48.127261], [3.875425, 2.707359, 31.259787], [3.846403, 2.699048, 39.693458], [3.835226, 2.691775, 48.038721], [6.117442, 0.011371, 24.975059], [5.935565, 0.0, 33.359685], [5.9467, 0.002889, 41.802659], [2.93071, 3.039314, 24.972298], [2.967064, 2.9685, 33.359685], [2.962206, 2.97116, 41.797753], [3.016938, 3.004103, -0.107239], [5.929429, 0.019608, 29.143177], [5.935565, 0.0, 37.582201], [5.981119, 0.012888, 46.018958], [3.01397, 2.986349, 29.171074], [2.967064, 2.9685, 37.582201], [2.955603, 2.979853, 45.991483], [3.069517, 5.694027, 27.009663], [3.02356, 5.744951, 35.470943], [3.052321, 5.754937, 43.913813], [5.971723, 2.80542, 26.918141], [5.879069, 2.776451, 35.470943], [5.867439, 2.783321, 43.903203], [3.279149, 0.34897, 22.957634], [2.904229, 0.200013, 31.262806], [2.910568, 0.192049, 39.693458], [2.911257, 0.222549, 48.176767], [0.083652, 3.171963, 31.261464], [0.055061, 3.160549, 39.693458], [0.025243, 3.158082, 48.199448]]}}, "run_times": ["r²SCAN relaxation of a strained layer in the DFT code, 4 runs (20 atoms): 30 to 85 s each on 16 vCPUs (Intel Xeon).", "r²SCAN bands and permittivity of a strained layer in the DFT code, 2 runs (20 atoms): 110 to 174 s each on 16 vCPUs (Intel Xeon).", "r²SCAN, HSE06, dielectric-dependent hybrid and spin–orbit levels of a strained layer in the DFT code, 2 runs (20 atoms): 126 to 215 s each on 16 vCPUs (AMD EPYC).", "r²SCAN relaxation of the superlattice (120 atoms): 666 s on 16 vCPUs (Intel Xeon)."]}